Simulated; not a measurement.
{"formula": "AuIn2S", "space_group": "R-3m", "property": "electric field gradients and quadrupole couplings", "method": {"name": "r²SCAN", "program": "dft", "known_error": "These runs use's own PAW data, which differ from the ground state's."}, "notes": ["The gradients are for atoms at rest. Vzz is the tensor's principal value of largest size. A coupling is the size of eQVzz/h, for the isotope's tabulated quadrupole moment Q (Stone, IAEA, INDC(NDS)-0833, 2021).", "Spin–orbit coupling is left out, which can move the gradients at and beside Au and In. In our tests it moved some heavy elements' by next to nothing, and Bi's in Bi₂Se₃ by over half."], "caution": "Some of these results are doubtful; see the notes after them.", "structure": {"cell": {"a": 3.756, "c": 21.487}, "sites": [["Au", "3a", 0, 0, 0], ["In", "6c", 0, 0, 0.2491], ["S", "3b", 0, 0, 0.5]], "relaxed_in": "r²SCAN", "starting_structure": "a calculated one from the Alexandria database"}, "values": {"sites": {"Au": {"Vzz_1e21_V_per_m2": -17.2, "asymmetry": 0.0, "Vzz_axis": "along c", "isotope": "197Au", "quadrupole_coupling_size_MHz": 227, "highest_NQR_line_MHz": 113}, "In": {"Vzz_1e21_V_per_m2": -1.87, "asymmetry": 0.0, "isotope": "115In", "quadrupole_coupling_size_MHz": 34.9, "highest_NQR_line_MHz": 5.81}, "S": {"Vzz_1e21_V_per_m2": 0.92, "asymmetry": 0.0, "isotope": "33S", "quadrupole_coupling_size_MHz": 1.55, "highest_NQR_line_MHz": 0.773}}}, "ground_state": {"method": "r²SCAN", "program": "dft", "energy_above_hull_meV_per_atom": 63, "magnetic_order": "none"}, "notes_on_the_results": {"notes": ["By Löwdin's projections in the DFT code, Au's d orbitals hold 9.66 electrons, and dxy + dx²−y² − (dxz + dyz)/2 − dz² is +0.04, with z along the axis of Vzz. These counts move charge from anions to cations, so they compare only between sites with like neighbours, and to about 0.03 electron. A positive imbalance makes Vzz more positive, but uneven p orbitals, which aren't counted, often outweigh it.", "The gradient at Au is less sure than the known error says. Those of linear gold(I) were 11 to 38% too small, and those of square-planar gold(III) up to 1.9 mm/s off, most of all where the measured one is near zero.", "At In and S, a coarser mesh of k-points may change the gradient by up to a quarter, or by 0.04 × 10²¹ V/m² where it is small."]}, "run_times": {"this_property": ["r²SCAN single point with electric field gradients (4 atoms, 13,500 k-points): 2.2 min on 4 vCPUs (Intel Xeon).", "r²SCAN single point with electric field gradients on a coarser k-mesh as a check (4 atoms, 5,324 k-points): 19 s on 4 vCPUs (Intel Xeon).", "r²SCAN single point (4 atoms, 2,916 k-points): 20 s on 4 vCPUs (AMD EPYC).", "Together these used 12 vCPU-minutes."]}}